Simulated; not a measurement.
{"formula": "Nd2Fe2Si2C", "space_group": "C2/m", "property": "orbital make-up of the electronic states", "method": {"name": "r²SCAN, with Löwdin's projections of the states", "program": "our DFT code", "known_error": "In our tests on 61 crystals, our DFT code and VASP agreed within 0.05 eV on a centre and 1 point on a share nine times in ten, but another choice of orbitals often changes a share by 10 to 60% of itself, and typically moves a centre by 0.1 eV, or by 0.3 for an early metal's d and 0.7 for a metal's p."}, "notes": ["Our DFT code projects the states on free atoms' orbitals, made orthogonal by Löwdin's method, and our own script averages over energy, so counts and shares are approximate.", "A shell's centre is the mean energy of the middle 80% of its filled states, over all its element's atoms, and its marks are the means around their 10% and 90% points. Its count includes its share of the bonds, so a formally empty shell has one too.", "Energies are from the Fermi level, and states are counted down to −12 eV, or −17 for Nd 5d, Si 3p and C 2p. A shell may have gaps between its marks, so its centre is a mean and needn't be a level. Weight in a distant band can pull a mark far out, and the centre too.", "Densities of states are of both spins, and are converged to about 5%, except beside narrow peaks and in dips. Those at the Fermi level are averaged over about 0.1 eV, so beside a steep edge they take in its tail.", "The rest of the states lies in shells that aren't named, such as most elements' outer s, or in no orbital, as between the atoms. Most metals' empty p shells aren't projected on, so their neighbours' counts and shares take in part of that weight.", "The d shell of Nd is wide enough to take in part of the neighbours' states, so its weight in the filled states and at the Fermi level can be too high.", "The remaining notes are on the crystal's structure and ground state.", "Nd is calculated as trivalent, with its 4f electrons held in the core, so their moment and levels are left out. Its PAW file is pslibrary's, regenerated with an added f projector that was set by agreement with VASP.", "r²SCAN can give a metal moments that are too large, or that the real one lacks, and can choose the wrong order."], "caution": "The crystal's structure or ground state is in some doubt; see the notes after the results.", "structure": {"cell": {"a": 11.021, "b": 4.043, "c": 7.059, "beta": 130.19}, "sites": [["Nd", "4i", 0.4421, 0, 0.7036], ["Fe", "4i", 0.1957, 0, 0.0925], ["Si", "4i", 0.1723, 0, 0.7354], ["C", "2a", 0, 0, 0]], "relaxed_in": "r²SCAN", "starting_structure": "a calculated one from the Materials Project"}, "values": {"filled_shells": {"Nd 5d": {"electrons_per_atom": 2.2, "centre_eV": null, "lower_mark_eV": null, "upper_mark_eV": -0.5}, "Fe 3d": {"electrons_per_atom": 6.8, "centre_eV": -2.43, "lower_mark_eV": -4.4, "upper_mark_eV": -0.7}, "Si 3p": {"electrons_per_atom": 3.0, "centre_eV": -2.83, "lower_mark_eV": -4.8, "upper_mark_eV": -1.0}, "C 2p": {"electrons_per_atom": 3.2, "centre_eV": -3.51, "lower_mark_eV": -4.8, "upper_mark_eV": -1.4}}, "states_at_the_fermi_level_per_eV_per_atom": 0.29, "mean_states_per_eV_per_atom_in_ranges_from_the_fermi_level": {"−1.5 to 0 eV": 0.72, "−0.3 to 0 eV": 0.34, "0 to 0.3 eV": 0.41, "0 to 1.5 eV": 0.51}, "shares_at_the_fermi_level_percent": {"Fe 3d": 46, "Nd 5d": 30, "Si 3p": 13, "C 2p": 3, "the rest": 8}, "states_at_the_fermi_level_per_eV_per_atom_of_its_element": {"Nd 5d": 0.31, "Fe 3d": 0.47, "Si 3p": 0.13, "C 2p": 0.058}}, "ground_state": {"method": "r²SCAN", "program": "our DFT code", "energy_above_hull_meV_per_atom": 0, "magnetic_order_without_4f_moments": "antiferromagnetic"}, "notes_on_the_results": {"notes": ["Part of Nd 5d lies far down, among the s bands, which pull its lower mark down to −7.9 eV, and can pull its centre too, which comes out at −2.71 eV, so neither is given as a value.", "Within 1.5 eV of the Fermi level the density of states, per eV and atom and averaged over about 0.1 eV, is highest (1.11) at −1.10 eV. Within 1.5 eV of the Fermi level it is lowest (0.28) at −0.05 eV.", "The remaining notes are on the crystal's structure and ground state.", "In its magnetic order, a distortion strains the crystal by up to 0.3% and shifts atoms by up to 0.02 Å, which is averaged out in the structure that is given."]}, "run_times": {"this_property": ["Our DFT code, r²SCAN single point with density of states (14 atoms, 245 k-points, 1,296-point k-mesh for the density of states, spin-polarised): 1.9 min on 16 vCPUs (AMD EPYC)."]}}